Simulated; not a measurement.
{"formula": "Ti3MoN4", "space_group": "Pm-3m", "property": "band gap", "method": {"name": "HSE06, without phonons or spin–orbit coupling", "program": "dft", "known_error": "In our tests HSE06 closed several narrow gaps, of up to 0.3 eV, and an optical one of 0.75 eV. A zero can also be false where the real crystal has a lower symmetry."}, "notes": ["The calculation keeps the crystal's symmetry, so it could miss a gap that needs orbitals or charges to order, or atoms to pair."], "structure": {"cell": {"a": 4.254}, "sites": [["Ti", "3c", 0, 0.5, 0.5], ["Mo", "1a", 0, 0, 0], ["N", "1b", 0.5, 0.5, 0.5], ["N", "3d", 0.5, 0, 0]], "relaxed_in": "r²SCAN", "starting_structure": "an ordered model of a disordered alloy, made by putting other elements into a structure from the Materials Project or the Crystallography Open Database and relaxing it with the learned potential PET-OMat"}, "values": {"band_gap_eV": 0.0}, "ground_state": {"method": "r²SCAN", "program": "dft", "energy_above_hull_meV_per_atom": 95, "band_gap_eV": 0.0, "magnetic_order": "none"}, "run_times": {"this_property": ["HSE06 single point with band energies (8 atoms, 256 k-points, bands at 4 k-points): 46 s on 16 vCPUs (AMD EPYC).", "HSE06 single point (8 atoms, 256 k-points): 11 s on 16 vCPUs (AMD EPYC).", "Together these used 15 vCPU-minutes."]}}